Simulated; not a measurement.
{"formula": "CuCoV4O12", "space_group": "P1", "property": "spontaneous polarisation and its reversal", "method": {"name": "r²SCAN+U (U = 2.3 eV on Co and 1 eV on V), with a search for a non-polar structure from which the Berry phase could be followed, at 0 K", "program": "The DFT code, with our own scripts for that search", "known_error": "The error of these figures isn't known, since our tests against measurement counted no such run."}, "notes": ["Of six far references that were found, DFT was given only the two that a learned potential, PET-OMat, chose after relaxing each itself. No value here is the potential's.", "References were sought only in the cell of the crystal's magnetic order. An antipolar order that needs a larger cell wasn't tried, and could lie far lower, even below the crystal.", "The search can miss a real ferroelectric, as in our tests it did NaNO₂, which reverses by turning its groups.", "The remaining notes are on the crystal's structure and ground state.", "r²SCAN binds monovalent Cu in oxides too weakly against divalent Cu and the metal, by about 0.1 eV for each Cu atom in our test against measurement. So it makes Cu₂O unstable against CuO and Cu, though the real one is stable.", "r²SCAN+U can choose the wrong magnetic order, or give one to a crystal that really has none.", "With a U, an order of the d orbitals can distort a crystal far more than it really does."], "caution": "Some of these results are doubtful; see the notes after them.", "values": {"spontaneous_polarisation_μC_per_cm2": null, "switching_barrier_upper_bound_meV_per_atom": null, "polar_well_depth_upper_bound_meV_per_atom": null, "ideal_switching_field_upper_bound_MV_per_cm": null}, "structure": {"cell": {"a": 5.845, "b": 6.562, "c": 6.577, "alpha": 83.76, "beta": 76.05, "gamma": 75.6}, "sites": [["Cu", "1a", 0, 0, 0], ["Co", "1a", 0.5035, 0.8359, 0.1631], ["V", "1a", 0.0143, 0.5289, 0.8769], ["V", "1a", 0.4853, 0.3073, 0.2942], ["V", "1a", 0.5182, 0.7083, 0.6917], ["V", "1a", 0.9916, 0.1203, 0.4715], ["O", "1a", 0.023, 0.2927, 0.9972], ["O", "1a", 0.1, 0.9509, 0.2739], ["O", "1a", 0.1917, 0.2873, 0.4383], ["O", "1a", 0.3063, 0.5448, 0.7362], ["O", "1a", 0.4227, 0.8832, 0.8756], ["O", "1a", 0.4676, 0.5412, 0.1719], ["O", "1a", 0.5276, 0.833, 0.4597], ["O", "1a", 0.5855, 0.1239, 0.1181], ["O", "1a", 0.6995, 0.2656, 0.4555], ["O", "1a", 0.8141, 0.5635, 0.7085], ["O", "1a", 0.9012, 0.7262, 0.0472], ["O", "1a", 0.983, 0.9986, 0.7068]], "relaxed_in": "r²SCAN+U (U = 2.3 eV on Co and 1 eV on V)", "starting_structure": "a calculated one from the Alexandria database"}, "ground_state": {"method": "r²SCAN+U", "program": "dft", "energy_above_hull_meV_per_atom": 9, "magnetic_order": "antiferromagnetic", "kind_of_order_is_decided_in_this_method": false}, "notes_on_the_results": {"notes": ["Those differ slightly, which adds to the error of any difference between the runs, and can by itself fail a check.", "This run failed a check, so its figures are only in these notes, as calculated, and aren't given as values. The non-polar structure that was found is so distant that, without a firm path to it, it says little of the polar well.", "No polarisation or barrier is given. The reference is a non-polar structure halfway to the reversed crystal, but a point on the way to it couldn't be calculated. Each atom is taken straight to a nearby place of its kind in the reversed copy, so routes on which a group turns far, and most on which layers slide, aren't tried.", "Relaxed with its symmetry held, the reference has space group P-1, and came out 41.0 meV per atom above the crystal.", "With its own axes and origin, it has a = 6.037 Å, b = 6.05 Å, c = 6.497 Å, alpha = 73.56°, beta = 76.53° and gamma = 78.79°, with Cu at 1a (0, 0, 0), Co at 1c (0, 0.5, 0), V at 2i (0.2195, 0.1906, 0.429), V at 2i (0.4169, 0.7001, 0.2106), O at 2i (0.0004, 0.6785, 0.691), O at 2i (0.1215, 0.102, 0.6929), O at 2i (0.2298, 0.7377, 0.0375), O at 2i (0.318, 0.3062, 0.9301), O at 2i (0.3615, 0.9392, 0.3297) and O at 2i (0.3892, 0.418, 0.3812).", "Another reference, in space group P-1, lies 228 meV per atom above the crystal. It gives no polarisation, since its moments aren't the crystal's.", "The lowest reference did relax, but we give no depth for the polar well where a calculation on its route failed or is in doubt.", "The search found only far references, which take a large shear, or a shift of over 1.2 Å for some atom or 0.56 Å as a root mean square. A real crystal may well not switch by so long a route.", "With a U this crystal's electrons have several states, which weren't searched again in the reference. That could therefore lie lower, so its energy, the well's depth and the field aren't given as values. Where a reference slides back into the crystal, it is relaxed again from a symmetric filling of the orbitals, which can leave it tens of meV per atom too high.", "The remaining notes are on the crystal's structure and ground state.", "The crystal's structure is within 0.1 Å of space group C2.", "The crystal's relaxation began in space group C2 with 18 atoms in the primitive cell, and didn't keep that symmetry.", "The magnetic order is undecided, since the lowest states are too close to rank with confidence.", "The gap depends on the order: in r²SCAN+U and on the same k-points, another state, with a net moment of 4.0 μB per formula unit, has a gap that is 0.08 eV narrower.", "The crystal has moments on Cu, which has no U, and in our tests on such compounds the gap in r²SCAN+U was typically a third of HSE06's."]}, "run_times": {"this_property": ["The learned potential PET-OMat, screening of polarisation-switching paths (36 atoms, 6 paths): 2.0 min on 4 vCPUs (AMD EPYC).", "r²SCAN+U relaxation, 4 runs (36 atoms, spin-polarised): from 52 s (48 k-points, 2 steps) to 11 min (24 k-points, 20 steps) on 16 vCPUs, summing to 16 min.", "r²SCAN+U single point, 2 runs (36 atoms, spin-polarised): 2.6 min (105 k-points) and 4.5 min (112 k-points) on 16 vCPUs (Intel Xeon).", "r²SCAN+U single point with band energies, 5 runs (36 atoms, spin-polarised): from 2.1 min (105 k-points, bands at 45 k-points) to 9.1 min (112 k-points, bands at 198 k-points) on 16 vCPUs, summing to 26 min.", "r²SCAN+U single point with Berry-phase polarisation, 14 runs (36 atoms, 40 k-points, spin-polarised): 23 s to 2.8 min each on 16 vCPUs, summing to 11 min.", "r²SCAN+U single point with Berry-phase polarisation, with its SCF unconverged, 4 runs (36 atoms, 40 k-points, spin-polarised): 3.7 to 13 min each on 16 vCPUs, summing to 39 min.", "r²SCAN+U single point with Berry-phase polarisation, 2 runs (36 atoms, 40 k-points, spin-polarised): 17 to 60 min each on 16 vCPUs (Intel Xeon).", "Together these used 47 vCPU-hours."]}}